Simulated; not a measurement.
{"formula": "CuAlTiS4", "space_group": "Imma", "property": "relaxed structure and formation energy", "method": {"name": "r²SCAN", "program": "dft", "known_error": "On compounds other than oxides and halides in our tests, it missed measured formation enthalpies by 0.06 eV per atom and volumes by 1.6% on average. Its competing phases and elements may have used one too. Put on one zero, their energies agreed within 0.13 meV per atom in nine of ten, but about one magnetic run in fifty ended in another state."}, "notes": ["A learned potential took the relaxation's first steps, and DFT finished it. No distortion of lower symmetry was looked for, except any that an order of spins or orbitals brings, so the crystal may be unstable against one.", "The hull is built from a list of measured and predicted phases of these elements, in the same method. Most of those were relaxed by a learned potential and then loosely by DFT, which in a few left the potential's cell as it was.", "In our tests the cohesive energies of 22 transition metals missed by 0.4 eV per atom on average, and a compound carries its elements' errors in proportion.", "A label such as S1 counts that element's sites, in the structure's order.", "Our list of phases has no other structure of this formula, so none was compared.", "r²SCAN puts Cu's and Ag's filled d levels too high, so such a compound's gap is typically 0.6 to 1.1 eV too narrow, and can close."], "caution": "Some of these results are doubtful; see the notes after them.", "structure": {"cell": {"a": 6.977, "b": 7.048, "c": 10.061}, "sites": [["Cu", "4e", 0, 0.25, 0.622], ["Al", "4a", 0, 0, 0], ["Ti", "4c", 0.25, 0.25, 0.25], ["S", "8h", 0, 0.0093, 0.245], ["S", "8i", 0.2329, 0.25, 0.007]], "relaxed_in": "r²SCAN", "before_relaxation": {"source": "a calculated one from the Alexandria database", "space_group": "Imma", "cell": {"a": 6.989, "b": 7.096, "c": 10.129}, "sites": [["Cu", "4e", 0, 0.25, 0.6228], ["Al", "4a", 0, 0, 0], ["Ti", "4c", 0.25, 0.25, 0.25], ["S", "8h", 0, 0.0098, 0.2449], ["S", "8i", 0.2329, 0.25, 0.0075]]}}, "values": {"formation_energy_eV_per_atom": -1.186, "energy_above_hull_meV_per_atom": 10, "cohesive_energy_eV_per_atom": 4.61, "band_gap_eV": 0.0, "states_at_fermi_level_per_eV_per_atom": 0.04, "unenhanced_sommerfeld_coefficient_mJ_per_K2_per_mol_of_atoms": 0.08, "density_g_per_cm3": 3.58, "volume_Å3_per_atom": 17.67, "magnetic_order": "none", "dimensions_of_bonding": 3, "is_polar": false, "nearest_neighbours_Å": {"Cu–S": 2.26, "Al–S": 2.4, "Ti–S": 2.43}, "neighbours": {"Cu": "4 S (2 at 2.26 and 2 at 2.27 Å) [CuS₄ tetrahedron]", "Al": "6 S (4 at 2.40 and 2 at 2.47 Å) [AlS₆ octahedron, angles 85 to 95°]", "Ti": "6 S (4 at 2.43 and 2 at 2.45 Å) [TiS₆ octahedron, angles 87 to 93°]", "S1": "1 Cu at 2.26 Å, 2 Ti at 2.43 Å and 1 Al at 2.47 Å", "S2": "1 Cu at 2.27 Å, 2 Al at 2.40 Å and 1 Ti at 2.45 Å"}, "shortest_distances_of_other_pairs_Å": {"Ti–Ti": 3.49, "Al–Al": 3.52, "Al–Ti": 3.53}, "lowest_mixture_of_other_formulas": [{"formula": "CuAlS2", "space_group": "I-42d", "share_of_atoms": 0.571, "formation_energy_eV_per_atom": -0.971, "structure_is_from": "the Materials Project"}, {"formula": "TiS2", "space_group": "P-3m1", "share_of_atoms": 0.429, "formation_energy_eV_per_atom": -1.498, "structure_is_from": "the Materials Project"}], "energy_above_that_mixture_meV_per_atom": 10}, "notes_on_the_results": {"notes": ["The states at the Fermi level are averaged over about 0.1 eV. Its bands overlap so little that this average may be what gives it most of them, so they and the Sommerfeld coefficient are only rough.", "Through its 4 S, Cu shares corners with 6 Al and 6 Ti. Through its 6 S, Al shares edges with 2 Al and 4 Ti, and corners with 6 Cu. Through its 6 S, Ti shares edges with 4 Al and 2 Ti, and corners with 6 Cu.", "The formation energy is relative to fcc Cu, fcc Al, ω-Ti (lower in r²SCAN than its usual form) and orthorhombic S₈.", "The relaxed crystal is itself among the listed phases, one from Alexandria.", "No lower state came from starting with parallel spins.", "It has no gap, as the valence and conduction bands overlap, by at least 0.05 eV."]}, "run_times": {"relaxation_and_ground_state": ["The learned potential PET-MAD, first guess at the structure, which DFT may not use (14 atoms): 13 s on 4 vCPUs (AMD EPYC).", "r²SCAN single point, 4 runs (14 atoms): from 11 s (5×5×5 k-mesh, light settings) to 23 s (5×5×5 k-mesh, spin-polarised, light settings) on 4 vCPUs (AMD EPYC), summing to 69 s.", "r²SCAN single point (14 atoms, 7×7×7 k-mesh): 11 s on 16 vCPUs (AMD EPYC).", "r²SCAN relaxation (14 atoms, 180 k-points, 6 steps): 14 s on 16 vCPUs (AMD EPYC).", "r²SCAN single point with band energies, 3 runs (14 atoms, 200 k-points): from 8 s (bands at 26 k-points) to 29 s (bands at 542 k-points) on 16 vCPUs (AMD EPYC), summing to 53 s.", "r²SCAN single point with band energies (14 atoms, 200 k-points, bands at 11 k-points): 17 s on 4 vCPUs (AMD EPYC).", "Together these used 27 vCPU-minutes."]}}